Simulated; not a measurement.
{"material": "A free film of wurtzite (P6₃mc) ZnO with (11-20) faces, 10 layers of cations thick, at its crystal's own lattice, with 1 × (H2O taken up) on each face of the cell", "series": ["A free film of wurtzite (P6₃mc) ZnO with (11-20) faces, 10 layers of cations thick, at its crystal's own lattice, with both faces ended alike. What changes is the ending.", "A free film of a compound in the phase wurtzite (P6₃mc) with (11-20) faces, 10 layers of cations thick, at its crystal's own lattice, with 1 × (H2O taken up) on each face of the cell. What changes is the compound.", "A free film of wurtzite (P6₃mc) ZnO with (11-20) faces, 10 layers of cations thick, at its crystal's own lattice, with n × (H2O taken up) on each face of the cell. What changes is the number n."], "method": "Plane-wave PAW DFT in VASP 6.6.1, with static nuclei and a 600 eV cutoff, on a neutral periodic film of Zn20O22H4 with 14 Å of vacuum and a dipole correction. It was cut from the crystal's r²SCAN+rVV10 structure (indexed on a cell of 3.231, 3.231 and 5.200 Å at 90.0°, 90.0° and 120.0°), with a face of 5.200 × 5.596 Å at 90.0°. Energies are on a 2×3 k-mesh that is shifted off Γ. Levels are on a 4×4 one with Γ, which can miss a band's edge, and so are HSE06's energies, as differences from r²SCAN+rVV10's. One-shot HSE06 is HSE06's energy and levels on r²SCAN+rVV10's orbitals, without self-consistency. There is no vibrational energy, substrate or electrode. The learned potential PET-MAD, with an electrostatic term of ours, relaxed 453 arrangements of a face on 1 cut of the crystal, with the inside held, and then 34 whole films. With its steps, r²SCAN+rVV10 relaxed 1 structure. No larger cell was searched, and no other phase unless the film fell into it. Every atom was free, with no symmetry. The other functionals' values are single points on that structure and on its crystal's. By our own marks, a film keeps its phase if at most a twentieth of its middle layers' bonds break, as few are new, and as vectors they lie within 0.28 Å of the crystal's on average. A bond that moves by over 1.2 Å counts as broken.", "known_errors": ["r²SCAN+rVV10's adsorption energies of water, with no vibrations, against 10 heats measured on oxides' powders: 39% off on average (our mark is 25%), and 10 are too large in size; the changes between them are 59% off (mark 50%), and 26 of 33 go the right way. This missed our marks.", "r²SCAN+rVV10's adsorption energies of water and ammonia, with no vibrations, against 6 from thermal desorption off single faces of TiO2 and MgO: 24% off on average (our mark is 25%), and 5 are too large in size; the changes between them are 40% off (mark 50%), and 6 of 6 go the right way. This met our marks.", "r²SCAN+rVV10's surface energies with water, against 7 measured on powders: 62% off on average (our mark is 25%), and 0 are too large in size; the changes between them are 92% off (mark 50%), and 13 of 17 go the right way. This missed our marks.", "The crystals' ionisation energies in HSE06, one-shot or self-consistent, against 9 from photoemission on oxides and GaN: 7% off on average (our mark is 10%), and 3 are too large in size; the changes between them are 71% off (mark 50%), and 24 of 27 go the right way. This missed our marks.", "A search with twice the effort, from another seed, found a lower form, by over 0.02 J/m², in 3 of 34 films with an ending or moved ions that keep their phase. The largest gain was 0.09 J/m², or 8% of their mean surface energy.", "The records give the forms so found, but a film with no such start may have missed as much.", "With hydrogen on the faces, the levels depend on which of several nearly tied arrangements is lowest. In 33 of our first 94 watered films with several forms, those within 0.1 eV of each other differed by over 0.5 eV in the vacuum's step, and by up to 1.9 eV, or 30% of an ionisation energy.", "In PBEsol, Quantum ESPRESSO's energies for each area differ from VASP's by 1.1% on average, in 82 of our bare films.", "On average over the 27 of our bare ZnO films that had both, one-shot HSE06 differs from self-consistent HSE06 by 0.4% in the energy for each area, +0.32 eV (+5.0%) in the ionisation energy and +0.09 eV (+3.4%) in the gap."], "thickness_at_the_crystal's_density_nm": 1.62, "r²SCAN+rVV10_phase": "Of the 48 bonds that its middle has as cut, it has broken 0, and it has made 0 new. As vectors they lie 0.02 Å from the crystal's. The coordination there is 4.0. So it keeps its phase.", "energies": {"about": "The film's energy over that of its crystal and the gases, for the area of its two faces, so it's their mean. The cell takes up 2 H2O, as free molecules at 0 K.", "surface_energy_J_per_m2": {"r²SCAN+rVV10": 0.565, "r²SCAN": 0.454, "PBEsol": 0.328, "LDA": 0.305, "one-shot HSE06": 0.425, "spread_as_percent_of_the_main_value": 46}, "the_compound's_usual_phase": "wurtzite (P6₃mc)", "the_film's_energy_over_that_phase's_crystal_and_the_gases_meV_per_cation": {"r²SCAN+rVV10": 102.7, "r²SCAN": 82.4, "PBEsol": 59.5, "LDA": 55.4, "one-shot HSE06": 77.3}, "coverage": "3.44 × (H2O taken up) per nm²", "energy_of_the_change_from_the_bare_film_eV": {"for": "each (H2O taken up)", "r²SCAN+rVV10": -1.424, "r²SCAN": -1.292, "PBEsol": -1.306, "LDA": -1.66, "one-shot HSE06": -1.115, "methods_agree_on_the_sign": "yes"}}, "r²SCAN+rVV10_stress": {"about": "The film's stress beyond its crystal's, as the mean of its two faces. It's positive where a face would shrink, and x is along the cell's first axis.", "surface_stress_N_per_m": {"xx": 0.36, "yy": 1.0, "xy": 0.0}}, "r²SCAN+rVV10_polarisation": {"cations'_mean_shift_against_the_anions_along_x_y_and_the_normal_A": {"in_the_crystal": [0.624, 0.0, 0.0], "in_the_film's_middle": [0.624, 0.0, 0.0]}, "about_that_shift": "The film's is the crystal's, plus the mean change in each middle cation's offset from the centre of the 5 anions that are its nearest in the unstrained crystal.", "that_shift_in_the_middle_along_the_crystal's_as_percent_of_it": 100}, "levels_eV": {"the_top's_vacuum_over_the_bottom's": {"r²SCAN+rVV10": 0.0, "r²SCAN": 0.0, "PBEsol": 0.0, "LDA": 0.0}, "about_the_edges": "Against the vacuum beside each face. The film's own edges are its last filled and first empty levels, wherever in the film they lie. The crystal's edges are those of the bulk, placed by the mean potential at the middle layers' cations, so they leave out surface states and confinement.", "the_film's_own_edges": {"r²SCAN+rVV10": {"top": {"ionisation_energy": 6.37, "electron_affinity": 4.88}, "bottom": {"ionisation_energy": 6.37, "electron_affinity": 4.88}, "gap": 1.49}, "one-shot HSE06": {"top": {"ionisation_energy": 7.43, "electron_affinity": 4.6}, "bottom": {"ionisation_energy": 7.43, "electron_affinity": 4.6}, "gap": 2.84}}, "the_crystal's_edges": {"r²SCAN+rVV10": {"top": {"ionisation_energy": 6.34, "electron_affinity": 5.16}, "bottom": {"ionisation_energy": 6.34, "electron_affinity": 5.15}, "gap": 1.19}, "one-shot HSE06": {"top": {"ionisation_energy": 7.4, "electron_affinity": 4.82}, "bottom": {"ionisation_energy": 7.4, "electron_affinity": 4.82}, "gap": 2.58}}, "change_in_the_crystal's_ionisation_energy_from_the_bare_film_as_the_faces'_mean": {"r²SCAN+rVV10": 0.09, "one-shot HSE06": 0.09, "methods_agree_on_the_sign": "yes"}}, "r²SCAN+rVV10_structure": {"about": "Coordinations are Hoppe's effective ones, with their weighted bond lengths. An anion's charge is Bader's, with its hydrogens'. A face's anions are those down to 1.2 Å under its outer layer of cations.", "space_group_within_0.05_A": "P2_1", "its_cut_leaves_two_like_faces": true, "the_crystal": {"coordination": 4.0, "bond_A": 1.969, "bader_charge_e": 1.27, "anions": ["2 O on 4 cations at 1.97 Å, -1.27 e"]}, "layers_of_cations_from_the_top": {"coordination": [3.4, 4.0, 4.0, 4.0, 4.0, 4.0, 4.0, 4.0, 4.0, 3.4], "bond_A": [1.944, 1.974, 1.97, 1.969, 1.969, 1.969, 1.969, 1.97, 1.974, 1.944], "bader_charge_e": [1.24, 1.26, 1.26, 1.27, 1.27, 1.27, 1.27, 1.26, 1.26, 1.24]}, "spacings_between_them_A": [1.455, 1.663, 1.592, 1.627, 1.605, 1.627, 1.592, 1.663, 1.455], "their_changes_from_the_crystal's_percent": [-9.9, 2.9, -1.4, 0.7, -0.7, 0.7, -1.4, 2.9, -9.9], "each_face's_anions_and_any_foreign_ones_inside": {"top": ["2 O on 3 cations at 1.93 Å, -1.25 e", "1 OH2 on 1 cation at 2.05 Å, +0.03 e"], "bottom": ["2 O on 3 cations at 1.93 Å, -1.25 e", "1 OH2 on 1 cation at 2.05 Å, +0.03 e"]}, "cell_A": [[5.2, 0.0, 0.0], [0.0, 5.596, 0.0], [0.0, 0.0, 31.1]], "fractional_positions": {"O": "0.3028 0.3764 0.7745; 0.8786 0.1872 0.7351; 0.3759 0.8309 0.7351; 0.8771 0.6761 0.6818; 0.3795 0.3314 0.6818; 0.3785 0.8313 0.6303; 0.8792 0.1703 0.6303; 0.3785 0.3313 0.5779; 0.8777 0.6663 0.5776; 0.3783 0.8314 0.5262; 0.8786 0.1659 0.5260; 0.3787 0.3310 0.4740; 0.8785 0.6653 0.4738; 0.3780 0.8309 0.4225; 0.8789 0.1654 0.4221; 0.3796 0.3272 0.3698; 0.8789 0.6656 0.3697; 0.3775 0.8218 0.3182; 0.8798 0.1658 0.3182; 0.8763 0.6667 0.2649; 0.3787 0.3110 0.2649; 0.8025 0.1217 0.2255", "H": "0.1246 0.3320 0.7663; 0.3303 0.5438 0.7655; 0.8299 0.9542 0.2345; 0.6244 0.1662 0.2338", "Zn": "0.5109 0.1581 0.7348; 0.0241 0.8857 0.7244; 0.4964 0.6658 0.6835; 0.9992 0.3440 0.6821; 0.4981 0.1659 0.6302; 0.9990 0.8369 0.6285; 0.4975 0.6648 0.5784; 0.9988 0.3330 0.5779; 0.4987 0.1647 0.5261; 0.9986 0.8327 0.5256; 0.4988 0.6642 0.4745; 0.9988 0.3319 0.4740; 0.4992 0.1642 0.4221; 0.9979 0.8318 0.4217; 0.4993 0.6607 0.3716; 0.9985 0.3309 0.3698; 0.4994 0.1541 0.3179; 0.9968 0.8314 0.3166; 0.5244 0.6126 0.2756; 0.0110 0.3393 0.2653"}}, "run_times": ["a crystal's r²SCAN+rVV10 relaxation in VASP, with steps from PET-MAD (4 atoms): 283 s on 8 vCPUs (AMD EPYC).", "a search of the faces with the learned potential PET-MAD, 5 runs (40 to 46 atoms): 143 to 261 s each on 16 vCPUs (AMD EPYC, Intel Xeon).", "a film's r²SCAN+rVV10 relaxation in VASP, with steps from PET-MAD, 2 runs (40 to 46 atoms): 1,267 to 1,732 s each on 16 vCPUs (AMD EPYC).", "relaxations with the learned potential PET-MAD (46 atoms): 39 s on 8 vCPUs (Intel Xeon).", "a film's single points in VASP, in r²SCAN+rVV10, r²SCAN, PBEsol and the LDA, with Bader's charges by critic2, 2 runs (40 to 46 atoms): 843 to 1,273 s each on 16 vCPUs (Intel Xeon).", "a film's one-shot HSE06 single point in VASP, after one in r²SCAN+rVV10 (46 atoms): 1,662 s on 32 vCPUs (AMD EPYC).", "a crystal's single points in VASP, in r²SCAN+rVV10, r²SCAN, PBEsol and the LDA, with Bader's charges by critic2, 2 runs (4 atoms): 226 to 258 s each on 8 vCPUs (AMD EPYC, Intel Xeon).", "a crystal's one-shot HSE06 single point in VASP, after one in r²SCAN+rVV10, 2 runs (4 atoms): 329 to 370 s each on 8 vCPUs (AMD EPYC, Intel Xeon).", "a film's one-shot HSE06 single point in VASP, after one in r²SCAN+rVV10 (40 atoms): 1,879 s on 16 vCPUs (AMD EPYC).", "a molecule's r²SCAN+rVV10 relaxation in VASP, and its single points in the other functionals (3 atoms): 457 s on 16 vCPUs (AMD EPYC)."]}